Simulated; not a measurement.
{"material": "amorphous Be₂Nd₂O₅ on GaN", "family": "amorphous insulators on GaN and silicon carbide", "design": {"channel": "GaN", "host": "Be", "guest": "Nd", "share": 0.5, "nitrogen": 0}, "what": "one cell of amorphous Be₂Nd₂O₅", "formula": "Be26Nd26O65", "method": "Quenched from the melt with the learned potential PET-MAD, which also gave the vibrations, and relaxed with its cell in r²SCAN (our DFT code). The gap with vibrations is from one snapshot, so its difference from the gap at rest is noisy. A gap is at Γ. It passes over one filled level for every 20 anions, and up to as many empty ones that are spread over fewer than ten atoms. The optical permittivity is from r²SCAN in VASP.", "check_against_measurements": {"summary": "Barriers for holes were compared with 18 photoemission values from three groups, mostly of simple oxides on GaN. A change of insulator within one group's values was 0.63 eV off, against 1.03 eV for predicting no change, but among the metal oxides alone it was hardly better than predicting no change. Barriers for electrons failed the same check (1.6 eV off, no better than no change), and oxynitrides, the interface's own dipole and the other properties are unchecked.", "properties": {"barrier for holes": {"bar": "missed, with an error in a change of 0.63 eV, where 0.5 was allowed and predicting no change gives 1.03", "least_change_taken_as_resolved": "0.65 eV"}}, "failed": {"barrier for electrons": "an error in a change of 1.63 eV, against a bar of 0.50 and 1.60 for predicting no change"}}, "known_limit": "Against 12 measured cases on GaN and SiC, ten of this method's conduction edges were within about 0.8 eV, as often high as low. MgO's was about 3 eV too low, and that of an oxide of Al and Ti 1.5 eV too high. So a change in the barrier for electrons between insulators was no better than predicting none. Where our DFT code holds a lanthanide's 4f shell in the core, it uses pslibrary's PAW files with an added f projector. That projector was set by agreement with VASP, so a repeat in VASP isn't wholly independent.", "caveats": ["The learned potential treated Nd as La. DFT has Nd with its 4f shell in the core, so the edges leave out any 4f levels.", "By our own rule, a cell is partly crystallised if its cations' strongest Bragg peak is over half a perfect crystal's. Glassy ones have 0.15 to 0.4 of it, and some lie between.", "The hybrid's gaps of these glasses can miss those of real films by about 2 eV either way. Silica's is 9.9 eV against a measured 8.9 (Afanas'ev and Stesmans, 2000), and MgO's barriers on GaN are 2.3 eV for holes and 0.1 for electrons, against a measured 1.2 and 2.8 (Supardan and colleagues, 2019)."], "quench_ps": 14.7, "partly_crystallised": false, "density_g_cm3": 5.762, "optical_permittivity_zz": 3.729, "gap_ev": {"r2scan": 4.376, "hse06": 5.382, "dielectric_dependent_pbe0": 6.286, "dielectric_dependent_pbe0_with_vibrations": 5.943}, "cations": {"Be": {"anions_around": 3.577, "median_bond_angstrom": 1.606}, "Nd": {"anions_around": 7.231, "median_bond_angstrom": 2.447}}, "largest_force_left_ev_angstrom": 0.046, "structure_from_learned_potential": {"lattice_angstrom": [[11.471, 0.0, 0.0], [0.0, 11.471, 0.0], [0.0, 0.0, 11.471]], "sites_fractional": [["Be", 0.0975, 0.6795, 0.1813], ["O", 0.8589, 0.4285, 0.0834], ["Be", 0.5113, 0.9387, 0.1701], ["O", 0.572, 0.0586, 0.1298], ["O", 0.739, 0.4036, 0.2917], ["O", 0.8204, 0.9724, 0.9118], ["O", 0.3445, 0.4868, 0.7519], ["Be", 0.5726, 0.208, 0.1657], ["O", 0.3845, 0.6999, 0.6386], ["Be", 0.2366, 0.5387, 0.8339], ["O", 0.2039, 0.9551, 0.2969], ["Nd", 0.0816, 0.1768, 0.2592], ["O", 0.7941, 0.8682, 0.1335], ["O", 0.994, 0.5953, 0.4786], ["Nd", 0.3901, 0.5301, 0.5157], ["O", 0.9444, 0.0511, 0.394], ["O", 0.0795, 0.7513, 0.9226], ["O", 0.6407, 0.452, 0.0147], ["O", 0.5596, 0.1922, 0.3068], ["O", 0.1273, 0.7917, 0.7062], ["O", 0.0307, 0.0643, 0.0894], ["O", 0.7396, 0.0446, 0.2971], ["O", 0.0723, 0.5496, 0.182], ["O", 0.9913, 0.753, 0.161], ["O", 0.368, 0.9376, 0.1421], ["Be", 0.3923, 0.6338, 0.7624], ["Nd", 0.3805, 0.803, 0.3253], ["O", 0.4733, 0.241, 0.5461], ["Be", 0.9408, 0.31, 0.0613], ["Be", 0.6069, 0.0653, 0.2736], ["Nd", 0.9851, 0.4634, 0.6407], ["Nd", 0.0333, 0.1484, 0.5709], ["Nd", 0.0009, 0.5582, 0.9759], ["O", 0.7712, 0.1532, 0.5066], ["Nd", 0.7279, 0.8237, 0.3235], ["O", 0.7841, 0.398, 0.6322], ["Be", 0.7891, 0.3301, 0.1806], ["Nd", 0.3902, 0.1065, 0.0004], ["O", 0.4371, 0.4447, 0.3273], ["O", 0.2059, 0.1405, 0.4404], ["Nd", 0.5967, 0.5484, 0.214], ["Be", 0.6806, 0.8443, 0.633], ["Be", 0.4921, 0.7763, 0.6407], ["O", 0.2231, 0.9872, 0.9218], ["Nd", 0.5156, 0.0349, 0.5168], ["O", 0.6458, 0.0679, 0.775], ["O", 0.8614, 0.0394, 0.692], ["O", 0.2412, 0.3818, 0.5343], ["Nd", 0.3868, 0.7601, 0.0074], ["O", 0.2868, 0.6802, 0.8436], ["Be", 0.1934, 0.3598, 0.9728], ["O", 0.2841, 0.1457, 0.1859], ["O", 0.9081, 0.2562, 0.194], ["Be", 0.2147, 0.9992, 0.435], ["Be", 0.9833, 0.9318, 0.4449], ["Be", 0.5603, 0.1648, 0.8086], ["Nd", 0.9051, 0.5267, 0.303], ["Be", 0.7705, 0.4569, 0.9842], ["Be", 0.8588, 0.7437, 0.1153], ["O", 0.2263, 0.7219, 0.1612], ["O", 0.0002, 0.276, 0.7346], ["Nd", 0.1285, 0.7408, 0.5099], ["Be", 0.8161, 0.0907, 0.3922], ["Be", 0.6312, 0.6423, 0.4823], ["O", 0.594, 0.2751, 0.8743], ["O", 0.5492, 0.684, 0.374], ["Nd", 0.6978, 0.5734, 0.719], ["O", 0.2659, 0.2666, 0.9068], ["O", 0.8236, 0.4681, 0.8611], ["O", 0.4899, 0.9202, 0.9089], ["O", 0.8741, 0.6647, 0.6593], ["O", 0.612, 0.7346, 0.5944], ["O", 0.1864, 0.3553, 0.3108], ["O", 0.7015, 0.9413, 0.5428], ["O", 0.4337, 0.5788, 0.0942], ["O", 0.1855, 0.1126, 0.7069], ["Nd", 0.4498, 0.4502, 0.9345], ["Nd", 0.316, 0.2686, 0.6916], ["O", 0.5469, 0.806, 0.1399], ["Nd", 0.3655, 0.2537, 0.3541], ["Nd", 0.9305, 0.8165, 0.7901], ["Nd", 0.8014, 0.2592, 0.7869], ["O", 0.1031, 0.9445, 0.5086], ["O", 0.846, 0.7057, 0.9686], ["Nd", 0.1188, 0.8902, 0.0769], ["Nd", 0.6778, 0.8236, 0.9712], ["O", 0.5142, 0.6317, 0.8371], ["O", 0.2714, 0.6437, 0.3931], ["O", 0.8905, 0.2245, 0.9592], ["O", 0.3342, 0.9363, 0.4897], ["O", 0.2346, 0.4866, 0.9687], ["O", 0.7666, 0.6439, 0.4451], ["O", 0.4872, 0.2828, 0.0807], ["O", 0.7797, 0.6539, 0.1988], ["O", 0.4378, 0.112, 0.7828], ["Be", 0.5238, 0.9818, 0.791], ["Be", 0.6155, 0.3105, 0.0184], ["O", 0.6954, 0.2517, 0.1137], ["O", 0.108, 0.5634, 0.7869], ["Nd", 0.2756, 0.9345, 0.7251], ["O", 0.7265, 0.8504, 0.7576], ["Be", 0.8793, 0.6853, 0.5145], ["O", 0.0203, 0.3329, 0.4736], ["Be", 0.7624, 0.991, 0.7878], ["Be", 0.1466, 0.3618, 0.4403], ["Nd", 0.6641, 0.3345, 0.4706], ["Be", 0.7795, 0.0423, 0.5852], ["O", 0.5314, 0.9539, 0.3205], ["O", 0.49, 0.9067, 0.6784], ["O", 0.592, 0.5161, 0.543], ["O", 0.0768, 0.3291, 0.0283], ["Be", 0.1524, 0.7039, 0.8128], ["Nd", 0.8186, 0.0753, 0.0956], ["O", 0.9245, 0.8133, 0.4581], ["Nd", 0.2703, 0.5127, 0.2067], ["Be", 0.2891, 0.018, 0.2176], ["Nd", 0.0803, 0.1552, 0.8976]]}, "structure_after_r2scan": {"lattice_angstrom": [[11.445, -0.01, 0.082], [-0.01, 11.375, -0.073], [0.082, -0.073, 11.124]], "sites_fractional": [["Be", 0.0968, 0.6801, 0.1802], ["O", 0.8605, 0.4309, 0.0867], ["Be", 0.514, 0.9339, 0.1684], ["O", 0.577, 0.0526, 0.1233], ["O", 0.7312, 0.4063, 0.2936], ["O", 0.8265, 0.9767, 0.9126], ["O", 0.347, 0.4821, 0.752], ["Be", 0.5729, 0.2053, 0.1601], ["O", 0.3854, 0.7014, 0.6414], ["Be", 0.2369, 0.5351, 0.8378], ["O", 0.1977, 0.9516, 0.2919], ["Nd", 0.0835, 0.1808, 0.2579], ["O", 0.797, 0.8723, 0.1364], ["O", 0.9894, 0.5934, 0.4777], ["Nd", 0.3875, 0.5318, 0.5178], ["O", 0.9434, 0.0569, 0.3969], ["O", 0.0762, 0.7488, 0.9244], ["O", 0.6425, 0.4558, 0.015], ["O", 0.5552, 0.1889, 0.305], ["O", 0.1268, 0.7866, 0.703], ["O", 0.0311, 0.0642, 0.0892], ["O", 0.7402, 0.0469, 0.2967], ["O", 0.0704, 0.5499, 0.1839], ["O", 0.9904, 0.7534, 0.1607], ["O", 0.3712, 0.934, 0.1435], ["Be", 0.3927, 0.6314, 0.7651], ["Nd", 0.3796, 0.8047, 0.3255], ["O", 0.4722, 0.2369, 0.545], ["Be", 0.9412, 0.3095, 0.0643], ["Be", 0.609, 0.0634, 0.2702], ["Nd", 0.9776, 0.4621, 0.6436], ["Nd", 0.0362, 0.1497, 0.5717], ["Nd", 0.0003, 0.5578, 0.977], ["O", 0.759, 0.1566, 0.5101], ["Nd", 0.7248, 0.8253, 0.3272], ["O", 0.7814, 0.3961, 0.6307], ["Be", 0.7857, 0.3304, 0.1829], ["Nd", 0.3905, 0.0999, 0.9986], ["O", 0.4378, 0.4451, 0.3282], ["O", 0.2029, 0.142, 0.4364], ["Nd", 0.5949, 0.5531, 0.2155], ["Be", 0.6856, 0.8423, 0.6328], ["Be", 0.4939, 0.7768, 0.644], ["O", 0.2253, 0.9809, 0.9196], ["Nd", 0.5205, 0.0368, 0.5141], ["O", 0.6514, 0.0739, 0.7699], ["O", 0.8665, 0.0434, 0.688], ["O", 0.2495, 0.3785, 0.5308], ["Nd", 0.3906, 0.7576, 0.0062], ["O", 0.2843, 0.6759, 0.8476], ["Be", 0.1957, 0.3564, 0.9794], ["O", 0.2852, 0.1436, 0.1842], ["O", 0.9052, 0.2575, 0.2008], ["Be", 0.2112, 0.0004, 0.4326], ["Be", 0.9811, 0.9349, 0.4455], ["Be", 0.5643, 0.1723, 0.8021], ["Nd", 0.8967, 0.5298, 0.3001], ["Be", 0.7739, 0.4599, 0.9842], ["Be", 0.8577, 0.7463, 0.1147], ["O", 0.2273, 0.7233, 0.1586], ["O", 0.0036, 0.2763, 0.7356], ["Nd", 0.119, 0.7411, 0.5027], ["Be", 0.8148, 0.0981, 0.3928], ["Be", 0.6283, 0.6411, 0.4869], ["O", 0.6005, 0.2876, 0.8619], ["O", 0.5449, 0.6869, 0.3787], ["Nd", 0.6959, 0.5686, 0.7241], ["O", 0.2678, 0.2625, 0.9091], ["O", 0.8329, 0.468, 0.8584], ["O", 0.4933, 0.9216, 0.91], ["O", 0.8695, 0.6634, 0.6638], ["O", 0.615, 0.7315, 0.6035], ["O", 0.1892, 0.355, 0.3045], ["O", 0.7033, 0.9381, 0.5378], ["O", 0.4323, 0.5778, 0.0977], ["O", 0.1878, 0.112, 0.7047], ["Nd", 0.449, 0.448, 0.9378], ["Nd", 0.3178, 0.2667, 0.6927], ["O", 0.549, 0.7994, 0.1394], ["Nd", 0.364, 0.256, 0.3537], ["Nd", 0.9289, 0.812, 0.7949], ["Nd", 0.8045, 0.2541, 0.7832], ["O", 0.1014, 0.9454, 0.5108], ["O", 0.8425, 0.7062, 0.9637], ["Nd", 0.1202, 0.89, 0.0782], ["Nd", 0.6806, 0.8347, 0.9735], ["O", 0.5129, 0.6302, 0.8424], ["O", 0.2686, 0.6456, 0.3947], ["O", 0.8922, 0.2243, 0.9591], ["O", 0.3338, 0.9412, 0.4859], ["O", 0.2373, 0.4835, 0.976], ["O", 0.7634, 0.6425, 0.4449], ["O", 0.4884, 0.2786, 0.0723], ["O", 0.777, 0.6564, 0.1976], ["O", 0.4424, 0.1158, 0.7841], ["Be", 0.5229, 0.9857, 0.7893], ["Be", 0.618, 0.3132, 0.0126], ["O", 0.6962, 0.2507, 0.1089], ["O", 0.1077, 0.5557, 0.7883], ["Nd", 0.2726, 0.9304, 0.7146], ["O", 0.7279, 0.8561, 0.7603], ["Be", 0.8759, 0.683, 0.5161], ["O", 0.0235, 0.3324, 0.4748], ["Be", 0.7675, 0.9932, 0.7872], ["Be", 0.1496, 0.3614, 0.4392], ["Nd", 0.655, 0.3343, 0.4716], ["Be", 0.7767, 0.0439, 0.5852], ["O", 0.5363, 0.9498, 0.3206], ["O", 0.4862, 0.9104, 0.6751], ["O", 0.5862, 0.5145, 0.549], ["O", 0.0784, 0.3239, 0.034], ["Be", 0.151, 0.7009, 0.8128], ["Nd", 0.8239, 0.0782, 0.0985], ["O", 0.9216, 0.8143, 0.4562], ["Nd", 0.2689, 0.5187, 0.2111], ["Be", 0.2883, 0.0161, 0.2173], ["Nd", 0.0825, 0.1561, 0.8981]]}, "run_times": ["r²SCAN and HSE06 on the channel's crystal in our DFT code (4 atoms): 11 s on 16 vCPUs (Intel Xeon).", "melt, quench and vibrations of the glass with PET-MAD, 6 runs (117 atoms): 1,978 to 2,668 s each on 4 vCPUs (AMD EPYC).", "r²SCAN relaxation of the glass in our DFT code, 6 runs (117 atoms): 189 to 383 s each on 16 vCPUs (AMD EPYC, Intel Xeon).", "levels of the glass in our DFT code, once with HSE06 and twice with dielectric-dependent PBE0, 6 runs (117 atoms): 188 to 441 s each on 16 vCPUs (AMD EPYC, Intel Xeon).", "melt and quench of the insulator on the channel with PET-MAD, 10 runs (294 atoms): 1,024 to 3,046 s each on 16 vCPUs (AMD EPYC).", "r²SCAN relaxation of the stack in our DFT code, 10 runs (384 atoms): 385 to 905 s each on 16 vCPUs (AMD EPYC, Intel Xeon)."]}